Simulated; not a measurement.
{"formula": "Mg3Rh3In2", "space_group": "Pmmm", "property": "orbital make-up of the electronic states", "method": {"name": "r²SCAN, with Löwdin's projections of the states", "program": "our DFT code", "known_error": "In our tests on 61 crystals, our DFT code and VASP agreed within 0.05 eV on a centre and 1 point on a share nine times in ten, but another choice of orbitals often changes a share by 10 to 60% of itself, and typically moves a centre by 0.1 eV, or by 0.3 for an early metal's d and 0.7 for a metal's p."}, "notes": ["Our DFT code projects the states on free atoms' orbitals, made orthogonal by Löwdin's method, and our own script averages over energy, so counts and shares are approximate.", "A shell's centre is the mean energy of the middle 80% of its filled states, over all its element's atoms, and its marks are the means around their 10% and 90% points. Its count includes its share of the bonds, so a formally empty shell has one too.", "Energies are from the Fermi level, and states are counted down to −12 eV, or −17 for In 5s and In 5p. A shell may have gaps between its marks, so its centre is a mean and needn't be a level. Weight in a distant band can pull a mark far out, and the centre too.", "Densities of states are of both spins, and are converged to about 5%, except beside narrow peaks and in dips. Those at the Fermi level are averaged over about 0.1 eV, so beside a steep edge they take in its tail.", "The rest of the states lies in shells that aren't named, such as most elements' outer s, or in no orbital, as between the atoms. Most metals' empty p shells aren't projected on, so their neighbours' counts and shares take in part of that weight.", "These states are calculated without spin–orbit coupling, which would split In 5p."], "values": {"filled_shells": {"Rh 4d": {"electrons_per_atom": 8.7, "centre_eV": -2.25, "lower_mark_eV": -3.9, "upper_mark_eV": -1.1}, "In 5s": {"electrons_per_atom": 1.2, "centre_eV": -6.57, "lower_mark_eV": -8.3, "upper_mark_eV": -3.1}, "In 5p": {"electrons_per_atom": 2.6, "centre_eV": -3.35, "lower_mark_eV": -6.0, "upper_mark_eV": -0.8}}, "states_at_the_fermi_level_per_eV_per_atom": 0.3, "mean_states_per_eV_per_atom_in_ranges_from_the_fermi_level": {"−1.5 to 0 eV": 0.63, "−0.3 to 0 eV": 0.3, "0 to 0.3 eV": 0.35, "0 to 1.5 eV": 0.37}, "shares_at_the_fermi_level_percent": {"Rh 4d": 45, "In 5p": 23, "In 5s": 6, "the rest": 26}, "states_at_the_fermi_level_per_eV_per_atom_of_its_element": {"Rh 4d": 0.37, "In 5s": 0.07, "In 5p": 0.28}}, "structure": {"cell": {"a": 4.31, "b": 4.364, "c": 7.107}, "sites": [["Mg", "1a", 0, 0, 0], ["Mg", "2s", 0.5, 0, 0.2783], ["Rh", "1c", 0, 0, 0.5], ["Rh", "1f", 0.5, 0.5, 0], ["Rh", "1h", 0.5, 0.5, 0.5], ["In", "2r", 0, 0.5, 0.2654]], "relaxed_in": "r²SCAN", "starting_structure": "a calculated one from the Alexandria database"}, "ground_state": {"method": "r²SCAN", "program": "our DFT code", "energy_above_hull_meV_per_atom": 52, "magnetic_order": "none"}, "notes_on_the_results": {"notes": ["Within 1.5 eV of the Fermi level the density of states, per eV and atom and averaged over about 0.1 eV, is highest (1.50) at the lower end of that range. Within 1.5 eV of the Fermi level it is lowest (0.27) at the upper end of that range."]}, "run_times": {"this_property": ["Our DFT code, r²SCAN single point with density of states (8 atoms, 320 k-points, 2,250-point k-mesh for the density of states): 14 s on 16 vCPUs (AMD EPYC)."]}}